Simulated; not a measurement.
{"formula": "CaLaCu3", "space_group": "Cmcm", "property": "relaxed structure and formation energy", "method": {"name": "r²SCAN", "program": "dft", "known_error": "On alloys and other crystals with few anions or none in our tests, it missed measured formation enthalpies by 0.05 eV per atom and volumes by 1.5% on average. Its competing phases and elements may have used any of our builds. Put on one zero, their energies agreed within 0.13 meV per atom in nine of ten, but about one magnetic run in fifty ended in another state."}, "notes": ["A learned potential took the relaxation's first steps, and DFT finished it. No distortion of lower symmetry was looked for, except any that an order of spins or orbitals brings, so the crystal may be unstable against one.", "The hull is built from a list of measured and predicted phases of these elements, in the same method. Most of those were relaxed by a learned potential and then loosely by DFT, which in a few left the potential's cell as it was.", "In our tests the cohesive energies of 22 transition metals missed by 0.4 eV per atom on average, and a compound carries its elements' errors in proportion.", "The states at the Fermi level are averaged over about 0.1 eV.", "A label such as Cu1 counts that element's sites, in the structure's order.", "The formation energy is relative to fcc Ca, double hcp La and fcc Cu.", "Our list of phases has no other structure of this formula, so none was compared."], "structure": {"cell": {"a": 3.977, "b": 25.858, "c": 4.259}, "sites": [["Ca", "4c", 0, 0.2036, 0.25], ["La", "4c", 0, 0.9289, 0.25], ["Cu", "4c", 0, 0.3327, 0.25], ["Cu", "4c", 0, 0.524, 0.25], ["Cu", "4c", 0, 0.6191, 0.25]], "relaxed_in": "r²SCAN", "before_relaxation": {"source": "a calculated one from the Alexandria database", "space_group": "Cmcm", "cell": {"a": 3.973, "b": 25.981, "c": 4.295}, "sites": [["Ca", "4c", 0, 0.2041, 0.25], ["La", "4c", 0, 0.9286, 0.25], ["Cu", "4c", 0, 0.3312, 0.25], ["Cu", "4c", 0, 0.524, 0.25], ["Cu", "4c", 0, 0.6191, 0.25]]}}, "values": {"formation_energy_eV_per_atom": -0.148, "energy_above_hull_meV_per_atom": 12, "cohesive_energy_eV_per_atom": 3.69, "band_gap_eV": 0.0, "states_at_fermi_level_per_eV_per_atom": 0.59, "unenhanced_sommerfeld_coefficient_mJ_per_K2_per_mol_of_atoms": 1.39, "density_g_per_cm3": 5.61, "volume_Å3_per_atom": 21.9, "magnetic_order": "none", "dimensions_of_bonding": 3, "is_polar": false, "nearest_neighbours_Å": {"Cu–Cu": 2.46, "Ca–Cu": 2.95, "La–Cu": 3.16}, "neighbours": {"Ca": "7 Cu (2 at 2.95, 4 at 3.06 and 1 at 3.34 Å) and 4 Ca at 3.78 Å", "La": "12 Cu (6 at 3.16, 4 at 3.17 and 2 at 3.18 Å) and 2 La at 3.98 Å", "Cu1": "2 Cu at 2.47 Å (119° apart), 5 Ca (4 at 3.06 and 1 at 3.34 Å) and 2 La at 3.18 Å", "Cu2": "3 Cu (1 at 2.46 and 2 at 2.47 Å) and 6 La at 3.16 Å", "Cu3": "3 Cu (1 at 2.46 and 2 at 2.47 Å), 2 Ca at 2.95 Å and 4 La at 3.17 Å"}, "lowest_mixture_of_other_formulas": [{"formula": "LaCu2", "space_group": "P6/mmm", "share_of_atoms": 0.6, "formation_energy_eV_per_atom": -0.195, "structure_is_from": "the Materials Project"}, {"formula": "CaCu", "space_group": "P2_1/m", "share_of_atoms": 0.4, "formation_energy_eV_per_atom": -0.108, "structure_is_from": "the Materials Project"}], "energy_above_that_mixture_meV_per_atom": 12}, "notes_on_the_results": {"notes": ["The relaxed crystal is itself among the listed phases, one from Alexandria.", "No lower state came from starting with parallel or opposed spins."]}, "run_times": {"relaxation_and_ground_state": ["The learned potential PET-MAD, first guess at the structure, which DFT may not use (10 atoms): 9 s on 4 vCPUs (Intel Xeon).", "r²SCAN single point, 7 runs (10 atoms): from 17 s (160 k-points, light settings) to 55 s (160 k-points, spin-polarised, light settings) on 4 vCPUs (AMD EPYC), summing to 3.6 min.", "r²SCAN single point, 5 runs: from 12 s (10 atoms, 560 k-points) to 49 s (20 atoms, 144 k-points, spin-polarised, light settings) on 16 vCPUs (AMD EPYC), summing to 2.3 min.", "r²SCAN relaxation, 2 runs (10 atoms, 5 steps): 14 s (200 k-points) and 23 s (560 k-points) on 16 vCPUs (AMD EPYC).", "r²SCAN single point with band energies (10 atoms, 200 k-points, bands at 179 k-points): 18 s on 16 vCPUs (AMD EPYC).", "Together these used 67 vCPU-minutes."]}}